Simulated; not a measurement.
{"formula": "C14H16N2O6Zn", "space_group": "P-1", "property": "Bader charges", "method": {"name": "r²SCAN+rVV10, with Bader's analysis of the density", "program": "our DFT code", "known_error": "In our tests on over 100 crystals, our DFT code's and VASP's mean charges of an element differed by 0.01 e in the median, and by about 0.3 e at most, in perchlorates, where our DFT code's match a calculation with all the electrons."}, "notes": ["Sites are numbered by element in the order of the structure's list, and are given only where an element's atoms differ by 0.05 e or more.", "A Bader charge is not an oxidation state: in a salt it's usually smaller, and in an alloy it also counts how the atoms share the space.", "Our own script averages the atoms' charges, and gives any maximum of the density on a bond between two like atoms of a non-metal or metalloid to those atoms.", "The remaining notes are on the crystal's structure and ground state.", "In a crystal of molecules, the gap in r²SCAN+rVV10 was typically 35 to 45% narrower than by G₀W₀ in our tests."], "structure": {"cell": {"a": 5.032, "b": 6.417, "c": 12.581, "alpha": 107.16, "beta": 93.74, "gamma": 110.59}, "sites": [["N", "2i", 0.0734, 0.9623, 0.8345], ["H", "2i", 0.0167, 0.7572, 0.3416], ["H", "2i", 0.2199, 0.9901, 0.5421], ["H", "2i", 0.2014, 0.488, 0.548], ["H", "2i", 0.2526, 0.713, 0.8115], ["H", "2i", 0.3731, 0.4426, 0.1018], ["H", "2i", 0.4448, 0.6956, 0.9736], ["H", "2i", 0.5065, 0.2695, 0.4593], ["H", "2i", 0.5135, 0.624, 0.655], ["Zn", "1a", 0, 0, 0], ["C", "2i", -0.0045, 0.1056, 0.7925], ["C", "2i", 0.046, 0.1208, 0.6874], ["C", "2i", 0.1588, 0.7567, 0.1368], ["C", "2i", 0.1738, 0.9795, 0.624], ["C", "2i", 0.1918, 0.8238, 0.7729], ["C", "2i", 0.2444, 0.8231, 0.6653], ["C", "2i", 0.3714, 0.6588, 0.5991], ["O", "2i", 0.1841, 0.777, 0.0401], ["O", "2i", 0.2552, 0.6398, 0.1794], ["O", "2i", 0.3985, 0.2916, 0.0698]], "relaxed_in": "r²SCAN+rVV10", "starting_structure": "a measured one from the Crystallography Open Database"}, "values": {"mean_charges_e": {"N": -1.34, "H": 0.2, "Zn": 1.39, "C": 0.4, "O": -1.27}, "charges_of_unlike_sites_e": {"H1": 0.08, "H2": 0.04, "H3": 0.02, "H4": 0.14, "H5": 0.65, "H6": 0.64, "H7": 0.02, "H8": 0.05, "C1": 0.54, "C2": -0.01, "C3": 1.77, "C4": -0.03, "C5": 0.56, "C6": 0.0, "C7": -0.01}, "mean_basin_volumes_Å3": {"N": 12.9, "H": 5.4, "Zn": 9.1, "C": 9.3, "O": 16.5}}, "ground_state": {"method": "r²SCAN+rVV10", "program": "our DFT code", "energy_above_hull_meV_per_atom": 138, "magnetic_order": "none"}, "run_times": {"this_property": ["Our DFT code, r²SCAN+rVV10 single point with Bader charges (39 atoms, 140 k-points): 31 s on 16 vCPUs (Intel Xeon)."]}}